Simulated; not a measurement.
{"formula": "RbSnCl2F", "space_group": "P2_1/m", "property": "electric field gradients and quadrupole couplings", "method": {"name": "r²SCAN+rVV10", "program": "dft", "known_error": "In our tests on 74 crystals, 83 quadrupole couplings of various elements lay typically 10% from the measured ones, and within 25% four times in five, though small ones can be far off."}, "notes": ["The gradients are for atoms at rest. Vzz is the tensor's principal value of largest size. A coupling is the size of eQVzz/h, for the isotope's tabulated quadrupole moment Q (Stone, IAEA, INDC(NDS)-0833, 2021). A site's number counts its element's sites in the structure's order.", "Spin–orbit coupling is left out, which can move the gradients at and beside Sn. In our tests it moved some heavy elements' by next to nothing, and Bi's in Bi₂Se₃ by over half.", "The remaining notes are on the crystal's structure and ground state.", "The gap of a halide in r²SCAN+rVV10 is typically 25 to 35% too narrow, by our tests."], "caution": "Some of these results are doubtful; see the notes after them.", "structure": {"cell": {"a": 7.964, "b": 4.156, "c": 7.996, "beta": 106.48}, "sites": [["Rb", "2e", 0.1624, 0.25, 0.3471], ["Sn", "2e", 0.64, 0.25, 0.1684], ["Cl", "2e", 0.1455, 0.25, 0.8964], ["Cl", "2e", 0.5171, 0.25, 0.6884], ["F", "2e", 0.8209, 0.25, 0.4069]], "relaxed_in": "r²SCAN+rVV10", "starting_structure": "a guess, made by putting other elements into another crystal's structure, and relaxing or resizing it with learned potentials"}, "values": {"sites": {"Rb": {"Vzz_1e21_V_per_m2": 1.19, "asymmetry": 0.92, "isotope": "87Rb", "quadrupole_coupling_size_MHz": 3.84, "highest_NQR_line_MHz": 2.17}, "Sn": {"Vzz_1e21_V_per_m2": -19.3, "asymmetry": 0.18}, "Cl1": {"Vzz_1e21_V_per_m2": -5.55, "asymmetry": 0.43, "Vzz_axis": "at 86° to its shortest bond (to Sn)", "isotope": "35Cl", "quadrupole_coupling_size_MHz": 11.0, "highest_NQR_line_MHz": 5.65}, "Cl2": {"Vzz_1e21_V_per_m2": -5.86, "asymmetry": 0.35, "Vzz_axis": "at 85° to its shortest bond (to Sn)", "isotope": "35Cl", "quadrupole_coupling_size_MHz": 11.6, "highest_NQR_line_MHz": 5.9}, "F": {"Vzz_1e21_V_per_m2": 8.88, "asymmetry": 0.07}}}, "ground_state": {"method": "r²SCAN+rVV10", "program": "dft", "energy_above_hull_meV_per_atom": 0, "magnetic_order": "none"}, "notes_on_the_results": {"notes": ["By Löwdin's projections, Cl1's p orbital along the axis of Vzz holds 1.93 electrons, and the two across it 1.80 each on average; Cl2's p orbital along the axis of Vzz holds 1.93 electrons, and the two across it 1.81 each on average. These counts move charge from anions to cations, so they compare only between sites with like neighbours, and to about 0.03 electron. In our tests an imbalance of under 0.2 electron followed the gradient poorly.", "Where the asymmetry is near 1, Vzz's sign and axis say little.", "The remaining notes are on the crystal's structure and ground state.", "The crystal's relaxation began in space group P-1 with 10 atoms in the primitive cell, and ended within 0.03 Å of the higher symmetry of space group P2_1/m."]}, "run_times": {"this_property": ["r²SCAN+rVV10 single point with electric field gradients (10 atoms, 160 k-points): 17 s on 16 vCPUs (Intel Xeon).", "r²SCAN+rVV10 single point (10 atoms, 160 k-points): 15 s on 16 vCPUs (Intel Xeon).", "Together these used 8.5 vCPU-minutes."]}}